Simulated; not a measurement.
{"series": "Exchange of hydroxide, oxide or water for H₃PO₄, to give V(V) with 1 × phosphate, at a net charge of q", "what_changes": "the net charge q, by protons", "about": "These values are gathered from the members' own records, and the series may have further members that aren't given here. A pair of members is compared in the methods that have both. The methods disagree on it if two put it in opposite orders, each by more than any stated margin, and it's otherwise too close to tell if one is within that margin. Signs are counted likewise. A percentage is null where the mean size is within the margin. Agreement between methods doesn't show that they're right.", "quantities": [{"quantity": "log₁₀ K of exchange, with 12 outer waters", "methods_and_checks": ["Single points in def2-TZVPD and SMD water, with any CCSD(T) in a local approximation (DLPNO) and near its basis limit, on B3LYP-D4's structures and vibrations of the lowest forms that a learned potential proposed, at 25 °C. Any CCSD(T) has ωB97M-V's outer waters. All methods share their arrangements, which scatter by about 6 kJ/mol a solute, so small differences between members may be chance. We found too few measured constants of this sort to check it. As a rough guide, this is the check of our binding constants. Against 553 binding constants that were measured, or follow from measured constants, ωB97M-V's values with 12 outer waters were 2.5 powers of ten off on average (50% of their mean size), with a mean error of +1.8.", "The local approximation can err more for a metal's oxo ions than for other species. On seven such reactions it was within 0.04 eV of canonical CCSD(T) for four, and off by 1.0, 2.2 and 2.3 powers of ten for the rest, the last being for HMnO₄'s pKa with no outer waters, which it puts at −2.0 against the canonical −4.3 (about 50% off)."], "members": [{"member": "q = +1", "note": "[VO₂(H₂O)₄]⁺ + H₃PO₄ ⇌ [VO₂(H₃PO₄)(H₂O)₃]⁺ + H₂O. Its record lists a doubt.", "ωB97M-V": -3.2, "PBE0-D3(BJ)": -2.9, "r²SCAN-D4": -4.1}, {"member": "q = 0", "note": "[VO(OH)₃] + H₃PO₄ + H₂O ⇌ [VO₂(H₂PO₄)(H₂O)₃]. Its record lists a doubt.", "ωB97M-V": 0.7, "PBE0-D3(BJ)": -4.4, "r²SCAN-D4": -2.6}, {"member": "q = −1", "note": "[VO₂(OH)₂]⁻ + H₃PO₄ ⇌ [VO₂(H₂PO₄)(OH)]⁻ + H₂O. Its record lists a doubt.", "ωB97M-V": 3.5, "PBE0-D3(BJ)": 2.7, "r²SCAN-D4": 1.3, "CCSD(T)": 4.4}]}, {"quantity": "log₁₀ K of exchange, with no outer waters", "methods_and_checks": ["Single points in def2-TZVPD and SMD water, with any CCSD(T) in a local approximation (DLPNO) and near its basis limit, on B3LYP-D4's structures and vibrations of the lowest forms that a learned potential proposed, at 25 °C. Each species' form was chosen by ωB97M-V, allowing for outer waters, and so needn't be its lowest without them, or in another method. We found too few measured constants of this sort to check it. As a rough guide, this is the check of our binding constants. Against 553 binding constants that were measured, or follow from measured constants, ωB97M-V's values with no outer waters were 9.3 powers of ten off on average (185% of their mean size), with a mean error of +9.3.", "The local approximation can err more for a metal's oxo ions than for other species. On seven such reactions it was within 0.04 eV of canonical CCSD(T) for four, and off by 1.0, 2.2 and 2.3 powers of ten for the rest, the last being for HMnO₄'s pKa with no outer waters, which it puts at −2.0 against the canonical −4.3 (about 50% off)."], "members": [{"member": "q = +1", "note": "[VO₂(H₂O)₄]⁺ + H₃PO₄ ⇌ [VO₂(H₃PO₄)(H₂O)₃]⁺ + H₂O. Its record lists a doubt.", "ωB97M-V": 0.9, "PBE0-D3(BJ)": 1.7, "r²SCAN-D4": 1.5, "LC-ωPBE-D3(BJ)": 1.3}, {"member": "q = 0", "note": "[VO(OH)₃] + H₃PO₄ + H₂O ⇌ [VO₂(H₂PO₄)(H₂O)₃]. Its record lists a doubt.", "ωB97M-V": -3.5, "PBE0-D3(BJ)": -5.4, "r²SCAN-D4": -3.9, "LC-ωPBE-D3(BJ)": -4.0}, {"member": "q = −1", "note": "[VO₂(OH)₂]⁻ + H₃PO₄ ⇌ [VO₂(H₂PO₄)(OH)]⁻ + H₂O. Its record lists a doubt.", "ωB97M-V": 4.6, "PBE0-D3(BJ)": 4.7, "r²SCAN-D4": 4.3, "LC-ωPBE-D3(BJ)": 5.1, "CCSD(T)": 5.5}]}, {"quantity": "the product's shortest bond from the centre to that ligand, in Å", "methods_and_checks": ["B3LYP-D4 in C-PCM water, with no outer waters. Each species' form was chosen by ωB97M-V, allowing for outer waters, and so needn't be its lowest without them, or in another method."], "members": [{"member": "q = +1", "note": "In [VO₂(H₃PO₄)(H₂O)₃]⁺.", "B3LYP-D4": 1.974}, {"member": "q = 0", "note": "In [VO₂(H₂PO₄)(H₂O)₃].", "B3LYP-D4": 1.936}, {"member": "q = −1", "note": "In [VO₂(H₂PO₄)(OH)]⁻.", "B3LYP-D4": 1.882}]}]}